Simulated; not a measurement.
{"series": "exchange with a surface group, as the reaction changes (crystal: InAs; face: (001)-β2(2×4); cover of the other sites: none; other atom's group: H; at a surface In atom at the trench's edge)", "what_changes": "the reaction", "about": "These values are gathered from the members' own records, and the series may have further members that aren't given here. A pair of members is compared in the methods that have both. The methods disagree on it if two put it in opposite orders, each by more than any stated margin, and it's otherwise too close to tell if one is within that margin. Signs are counted likewise. A percentage is null where the mean size is within the margin. Agreement between methods doesn't show that they're right.", "quantities": [{"quantity": "the barrier from the lowest earlier minimum on the surface to the saddle, in eV", "methods_and_checks": ["Plane-wave PAW DFT on slabs in the DFT code, with no zero-point terms. A learned potential proposed the structures, r²SCAN+rVV10 converged them, and any other method is a single point on those. This sort of step hasn't been checked against measurements. Where 17 of our saddles' energies from the gas were set against experiments, mostly for small molecules on silicon and metals, r²SCAN+rVV10 was off by 0.38 eV on average (70% of their mean size), and too low in 16. On the same structures the error was 0.30 eV (55%) in rev-vdW-DF2, 0.28 eV (51%) in RPBE. RPBE has no dispersion term, so can put a state that dispersion binds, as it does a large adsorbed molecule, far too high. The methods' agreement is therefore also counted without it."], "members": [{"member": "AsH₂C(CH₃)₃(g) + CH₃* → AsHC(CH₃)₃* + CH₄(g)", "r²SCAN+rVV10": 1.31, "HSE06-D3(BJ)": 1.41, "rev-vdW-DF2": 1.24, "RPBE": 1.22}, {"member": "AsH₂C(CH₃)₃(g) + Cl* → AsHC(CH₃)₃* + HCl(g)", "note": "Its own record lists a doubt. Its largest rise ends at a product far above its lowest. Its saddle is very loose, or another motion's.", "r²SCAN+rVV10": 1.34, "HSE06-D3(BJ)": 1.37, "rev-vdW-DF2": 1.15, "RPBE": 1.29}, {"member": "AsH₃(g) + CH₃* → AsH₂* + CH₄(g)", "r²SCAN+rVV10": 1.02, "HSE06-D3(BJ)": 1.08, "rev-vdW-DF2": 1.0, "RPBE": 1.11}, {"member": "AsH₃(g) + Cl* → AsH₂* + HCl(g)", "note": "Its own record lists a doubt. It counts from the gas bound at another site.", "r²SCAN+rVV10": 1.41, "HSE06-D3(BJ)": 1.53, "rev-vdW-DF2": 1.25, "RPBE": 1.54}, {"member": "H₂(g) + CH₃* → H* + CH₄(g)", "r²SCAN+rVV10": 1.34, "HSE06-D3(BJ)": 1.43, "rev-vdW-DF2": 1.37, "RPBE": 1.52}, {"member": "H₂(g) + Cl* → H* + HCl(g)", "r²SCAN+rVV10": 1.04, "HSE06-D3(BJ)": 1.08, "rev-vdW-DF2": 1.03, "RPBE": 1.37}, {"member": "PH₃(g) + CH₃* → PH₂* + CH₄(g)", "r²SCAN+rVV10": 1.16, "HSE06-D3(BJ)": 1.23, "rev-vdW-DF2": 1.12, "RPBE": 1.21}, {"member": "PH₃(g) + Cl* → PH₂* + HCl(g)", "note": "Its own record lists a doubt. Its saddle is very loose, or another motion's.", "r²SCAN+rVV10": 1.33, "HSE06-D3(BJ)": 1.33, "rev-vdW-DF2": 1.18, "RPBE": 1.25}], "agreement": {"margin": 0.03, "all methods but RPBE": {"on_each_member's_sign": {"agree": 8, "disagree": 0}, "on_each_pair's_order": {"agree": 18, "disagree": 1, "too_close_to_tell": 9}}, "all methods": {"on_each_member's_sign": {"agree": 8, "disagree": 0}, "on_each_pair's_order": {"agree": 13, "disagree": 6, "too_close_to_tell": 9}}, "HSE06-D3(BJ) against r²SCAN+rVV10": {"on_each_member's_sign": {"agree": 8, "disagree": 0}, "on_each_pair's_order": {"agree": 21, "disagree": 0, "too_close_to_tell": 7}, "mean_difference": 0.0638, "mean_absolute_difference_as_percent_of_the_mean_size": 5.1, "mean_absolute_difference_in_changes_between_members_as_percent_of_their_mean_size": 28.2}, "rev-vdW-DF2 against r²SCAN+rVV10": {"on_each_member's_sign": {"agree": 8, "disagree": 0}, "on_each_pair's_order": {"agree": 18, "disagree": 1, "too_close_to_tell": 9}, "mean_difference": -0.0763, "mean_absolute_difference_as_percent_of_the_mean_size": 6.7, "mean_absolute_difference_in_changes_between_members_as_percent_of_their_mean_size": 56.6}, "RPBE against r²SCAN+rVV10": {"on_each_member's_sign": {"agree": 8, "disagree": 0}, "on_each_pair's_order": {"agree": 15, "disagree": 4, "too_close_to_tell": 9}, "mean_difference": 0.07, "mean_absolute_difference_as_percent_of_the_mean_size": 10.1, "mean_absolute_difference_in_changes_between_members_as_percent_of_their_mean_size": 100.6}}}, {"quantity": "the largest rise on the whole way from the reactants to the products, any desorption included, in eV", "methods_and_checks": ["Plane-wave PAW DFT on slabs in the DFT code, with no zero-point terms. A learned potential proposed the structures, r²SCAN+rVV10 converged them, and any other method is a single point on those. This sort of step hasn't been checked against measurements. Where 17 of our saddles' energies from the gas were set against experiments, mostly for small molecules on silicon and metals, r²SCAN+rVV10 was off by 0.38 eV on average (70% of their mean size), and too low in 16. On the same structures the error was 0.30 eV (55%) in rev-vdW-DF2, 0.28 eV (51%) in RPBE. RPBE has no dispersion term, so can put a state that dispersion binds, as it does a large adsorbed molecule, far too high. The methods' agreement is therefore also counted without it."], "members": [{"member": "AsH₂C(CH₃)₃(g) + CH₃* → AsHC(CH₃)₃* + CH₄(g)", "r²SCAN+rVV10": 1.31, "HSE06-D3(BJ)": 1.41, "rev-vdW-DF2": 1.24, "RPBE": 1.22}, {"member": "AsH₂C(CH₃)₃(g) + Cl* → AsHC(CH₃)₃* + HCl(g)", "note": "Its own record lists a doubt. Its largest rise ends at a product far above its lowest.", "r²SCAN+rVV10": 1.91, "HSE06-D3(BJ)": 1.99, "rev-vdW-DF2": 1.62, "RPBE": 1.35}, {"member": "AsH₃(g) + CH₃* → AsH₂* + CH₄(g)", "r²SCAN+rVV10": 1.02, "HSE06-D3(BJ)": 1.08, "rev-vdW-DF2": 1.0, "RPBE": 1.14}, {"member": "AsH₃(g) + Cl* → AsH₂* + HCl(g)", "note": "Its own record lists a doubt. It counts from the gas bound at another site.", "r²SCAN+rVV10": 1.41, "HSE06-D3(BJ)": 1.53, "rev-vdW-DF2": 1.25, "RPBE": 1.54}, {"member": "H₂(g) + CH₃* → H* + CH₄(g)", "r²SCAN+rVV10": 1.34, "HSE06-D3(BJ)": 1.43, "rev-vdW-DF2": 1.37, "RPBE": 1.58}, {"member": "H₂(g) + Cl* → H* + HCl(g)", "r²SCAN+rVV10": 1.32, "HSE06-D3(BJ)": 1.31, "rev-vdW-DF2": 1.28, "RPBE": 1.39}, {"member": "PH₃(g) + CH₃* → PH₂* + CH₄(g)", "r²SCAN+rVV10": 1.16, "HSE06-D3(BJ)": 1.23, "rev-vdW-DF2": 1.12, "RPBE": 1.21}, {"member": "PH₃(g) + Cl* → PH₂* + HCl(g)", "note": "Its own record lists a doubt.", "r²SCAN+rVV10": 1.94, "HSE06-D3(BJ)": 1.98, "rev-vdW-DF2": 1.69, "RPBE": 1.31}], "agreement": {"margin": 0.03, "all methods but RPBE": {"on_each_member's_sign": {"agree": 8, "disagree": 0}, "on_each_pair's_order": {"agree": 21, "disagree": 2, "too_close_to_tell": 5}}, "all methods": {"on_each_member's_sign": {"agree": 8, "disagree": 0}, "on_each_pair's_order": {"agree": 14, "disagree": 9, "too_close_to_tell": 5}}, "HSE06-D3(BJ) against r²SCAN+rVV10": {"on_each_member's_sign": {"agree": 8, "disagree": 0}, "on_each_pair's_order": {"agree": 24, "disagree": 0, "too_close_to_tell": 4}, "mean_difference": 0.0688, "mean_absolute_difference_as_percent_of_the_mean_size": 5.0, "mean_absolute_difference_in_changes_between_members_as_percent_of_their_mean_size": 12.5}, "rev-vdW-DF2 against r²SCAN+rVV10": {"on_each_member's_sign": {"agree": 8, "disagree": 0}, "on_each_pair's_order": {"agree": 21, "disagree": 1, "too_close_to_tell": 6}, "mean_difference": -0.105, "mean_absolute_difference_as_percent_of_the_mean_size": 7.9, "mean_absolute_difference_in_changes_between_members_as_percent_of_their_mean_size": 36.0}, "RPBE against r²SCAN+rVV10": {"on_each_member's_sign": {"agree": 8, "disagree": 0}, "on_each_pair's_order": {"agree": 16, "disagree": 7, "too_close_to_tell": 5}, "mean_difference": -0.0837, "mean_absolute_difference_as_percent_of_the_mean_size": 16.6, "mean_absolute_difference_in_changes_between_members_as_percent_of_their_mean_size": 97.0}}}, {"quantity": "the saddle's energy from the gas, in eV", "methods_and_checks": ["Plane-wave PAW DFT on slabs in the DFT code, with no zero-point terms. A learned potential proposed the structures, r²SCAN+rVV10 converged them, and any other method is a single point on those. This sort of step hasn't been checked against measurements. Where 17 of our saddles' energies from the gas were set against experiments, mostly for small molecules on silicon and metals, r²SCAN+rVV10 was off by 0.38 eV on average (70% of their mean size), and too low in 16. On the same structures the error was 0.30 eV (55%) in rev-vdW-DF2, 0.28 eV (51%) in RPBE. RPBE has no dispersion term, so can put a state that dispersion binds, as it does a large adsorbed molecule, far too high. The methods' agreement is therefore also counted without it."], "members": [{"member": "AsH₂C(CH₃)₃(g) + CH₃* → AsHC(CH₃)₃* + CH₄(g)", "r²SCAN+rVV10": 0.34, "HSE06-D3(BJ)": 0.18, "rev-vdW-DF2": 0.47, "RPBE": 1.23}, {"member": "AsH₂C(CH₃)₃(g) + Cl* → AsHC(CH₃)₃* + HCl(g)", "note": "Its own record lists a doubt. Its largest rise ends at a product far above its lowest. Its saddle is very loose, or another motion's.", "r²SCAN+rVV10": 0.29, "HSE06-D3(BJ)": 0.06, "rev-vdW-DF2": 0.32, "RPBE": 1.22}, {"member": "AsH₃(g) + CH₃* → AsH₂* + CH₄(g)", "r²SCAN+rVV10": 0.42, "HSE06-D3(BJ)": 0.31, "rev-vdW-DF2": 0.57, "RPBE": 1.14}, {"member": "AsH₃(g) + Cl* → AsH₂* + HCl(g)", "note": "Its own record lists a doubt.", "r²SCAN+rVV10": 0.76, "HSE06-D3(BJ)": 0.71, "rev-vdW-DF2": 0.76, "RPBE": 1.48}, {"member": "H₂(g) + CH₃* → H* + CH₄(g)", "r²SCAN+rVV10": 1.25, "HSE06-D3(BJ)": 1.3, "rev-vdW-DF2": 1.3, "RPBE": 1.58}, {"member": "H₂(g) + Cl* → H* + HCl(g)", "r²SCAN+rVV10": 0.97, "HSE06-D3(BJ)": 0.98, "rev-vdW-DF2": 0.97, "RPBE": 1.39}, {"member": "PH₃(g) + CH₃* → PH₂* + CH₄(g)", "r²SCAN+rVV10": 0.44, "HSE06-D3(BJ)": 0.37, "rev-vdW-DF2": 0.57, "RPBE": 1.13}, {"member": "PH₃(g) + Cl* → PH₂* + HCl(g)", "note": "Its own record lists a doubt. Its saddle is very loose, or another motion's.", "r²SCAN+rVV10": 0.5, "HSE06-D3(BJ)": 0.36, "rev-vdW-DF2": 0.52, "RPBE": 1.07}], "agreement": {"margin": 0.03, "all methods but RPBE": {"on_each_member's_sign": {"agree": 8, "disagree": 0}, "on_each_pair's_order": {"agree": 25, "disagree": 2, "too_close_to_tell": 1}}, "all methods": {"on_each_member's_sign": {"agree": 8, "disagree": 0}, "on_each_pair's_order": {"agree": 17, "disagree": 9, "too_close_to_tell": 2}}, "HSE06-D3(BJ) against r²SCAN+rVV10": {"on_each_member's_sign": {"agree": 8, "disagree": 0}, "on_each_pair's_order": {"agree": 26, "disagree": 0, "too_close_to_tell": 2}, "mean_difference": -0.0875, "mean_absolute_difference_as_percent_of_the_mean_size": 16.5, "mean_absolute_difference_in_changes_between_members_as_percent_of_their_mean_size": 28.5}, "rev-vdW-DF2 against r²SCAN+rVV10": {"on_each_member's_sign": {"agree": 8, "disagree": 0}, "on_each_pair's_order": {"agree": 25, "disagree": 2, "too_close_to_tell": 1}, "mean_difference": 0.0638, "mean_absolute_difference_as_percent_of_the_mean_size": 10.3, "mean_absolute_difference_in_changes_between_members_as_percent_of_their_mean_size": 18.7}, "RPBE against r²SCAN+rVV10": {"on_each_member's_sign": {"agree": 8, "disagree": 0}, "on_each_pair's_order": {"agree": 17, "disagree": 9, "too_close_to_tell": 2}, "mean_difference": 0.659, "mean_absolute_difference_as_percent_of_the_mean_size": 106.0, "mean_absolute_difference_in_changes_between_members_as_percent_of_their_mean_size": 64.2}}}, {"quantity": "the adsorption energy, in eV", "methods_and_checks": ["Plane-wave PAW DFT on slabs in the DFT code, with no zero-point terms. A learned potential proposed the structures, r²SCAN+rVV10 converged them, and any other method is a single point on those. This sort of step hasn't been checked against measurements. Where 17 of our saddles' energies from the gas were set against experiments, mostly for small molecules on silicon and metals, r²SCAN+rVV10 was off by 0.38 eV on average (70% of their mean size), and too low in 16. On the same structures the error was 0.30 eV (55%) in rev-vdW-DF2, 0.28 eV (51%) in RPBE. RPBE has no dispersion term, so can put a state that dispersion binds, as it does a large adsorbed molecule, far too high. The methods' agreement is therefore also counted without it."], "members": [{"member": "AsH₂C(CH₃)₃(g) + CH₃* → AsHC(CH₃)₃* + CH₄(g)", "r²SCAN+rVV10": -0.97, "HSE06-D3(BJ)": -1.23, "rev-vdW-DF2": -0.77, "RPBE": 0.01}, {"member": "AsH₂C(CH₃)₃(g) + Cl* → AsHC(CH₃)₃* + HCl(g)", "note": "Its own record lists a doubt. Its largest rise ends at a product far above its lowest.", "r²SCAN+rVV10": -1.05, "HSE06-D3(BJ)": -1.31, "rev-vdW-DF2": -0.84, "RPBE": -0.07}, {"member": "AsH₃(g) + CH₃* → AsH₂* + CH₄(g)", "r²SCAN+rVV10": -0.6, "HSE06-D3(BJ)": -0.77, "rev-vdW-DF2": -0.44, "RPBE": 0.03}, {"member": "AsH₃(g) + Cl* → AsH₂* + HCl(g)", "note": "Its own record lists a doubt.", "r²SCAN+rVV10": -0.66, "HSE06-D3(BJ)": -0.82, "rev-vdW-DF2": -0.49, "RPBE": -0.05}, {"member": "H₂(g) + CH₃* → H* + CH₄(g)", "r²SCAN+rVV10": -0.09, "HSE06-D3(BJ)": -0.12, "rev-vdW-DF2": -0.06, "RPBE": 0.06}, {"member": "H₂(g) + Cl* → H* + HCl(g)", "r²SCAN+rVV10": -0.07, "HSE06-D3(BJ)": -0.1, "rev-vdW-DF2": -0.07, "RPBE": 0.03}, {"member": "PH₃(g) + CH₃* → PH₂* + CH₄(g)", "r²SCAN+rVV10": -0.72, "HSE06-D3(BJ)": -0.85, "rev-vdW-DF2": -0.55, "RPBE": -0.08}, {"member": "PH₃(g) + Cl* → PH₂* + HCl(g)", "note": "Its own record lists a doubt.", "r²SCAN+rVV10": -0.83, "HSE06-D3(BJ)": -0.97, "rev-vdW-DF2": -0.66, "RPBE": -0.18}], "agreement": {"margin": 0.03, "all methods but RPBE": {"on_each_member's_sign": {"agree": 8, "disagree": 0}, "on_each_pair's_order": {"agree": 26, "disagree": 0, "too_close_to_tell": 2}}, "all methods": {"on_each_member's_sign": {"agree": 4, "disagree": 1, "too_close_to_tell": 3}, "on_each_pair's_order": {"agree": 16, "disagree": 4, "too_close_to_tell": 8}}, "HSE06-D3(BJ) against r²SCAN+rVV10": {"on_each_member's_sign": {"agree": 8, "disagree": 0}, "on_each_pair's_order": {"agree": 26, "disagree": 0, "too_close_to_tell": 2}, "mean_difference": -0.147, "mean_absolute_difference_as_percent_of_the_mean_size": 23.6, "mean_absolute_difference_in_changes_between_members_as_percent_of_their_mean_size": 24.1}, "rev-vdW-DF2 against r²SCAN+rVV10": {"on_each_member's_sign": {"agree": 8, "disagree": 0}, "on_each_pair's_order": {"agree": 27, "disagree": 0, "too_close_to_tell": 1}, "mean_difference": 0.139, "mean_absolute_difference_as_percent_of_the_mean_size": 22.2, "mean_absolute_difference_in_changes_between_members_as_percent_of_their_mean_size": 19.6}, "RPBE against r²SCAN+rVV10": {"on_each_member's_sign": {"agree": 4, "disagree": 1, "too_close_to_tell": 3}, "on_each_pair's_order": {"agree": 16, "disagree": 4, "too_close_to_tell": 8}, "mean_difference": 0.593, "mean_absolute_difference_as_percent_of_the_mean_size": 95.0, "mean_absolute_difference_in_changes_between_members_as_percent_of_their_mean_size": 86.9}}}, {"quantity": "the reaction energy, in eV", "methods_and_checks": ["Plane-wave PAW DFT on slabs in the DFT code, with no zero-point terms. A learned potential proposed the structures, r²SCAN+rVV10 converged them, and any other method is a single point on those. This sort of step hasn't been checked against measurements. Where 17 of our saddles' energies from the gas were set against experiments, mostly for small molecules on silicon and metals, r²SCAN+rVV10 was off by 0.38 eV on average (70% of their mean size), and too low in 16. On the same structures the error was 0.30 eV (55%) in rev-vdW-DF2, 0.28 eV (51%) in RPBE. RPBE has no dispersion term, so can put a state that dispersion binds, as it does a large adsorbed molecule, far too high. The methods' agreement is therefore also counted without it."], "members": [{"member": "AsH₂C(CH₃)₃(g) + CH₃* → AsHC(CH₃)₃* + CH₄(g)", "r²SCAN+rVV10": -1.33, "HSE06-D3(BJ)": -1.51, "rev-vdW-DF2": -1.28, "RPBE": -0.77}, {"member": "AsH₂C(CH₃)₃(g) + Cl* → AsHC(CH₃)₃* + HCl(g)", "note": "Its own record lists a doubt. Its largest rise ends at a product far above its lowest.", "r²SCAN+rVV10": 0.29, "HSE06-D3(BJ)": 0.07, "rev-vdW-DF2": 0.26, "RPBE": 0.77}, {"member": "AsH₃(g) + CH₃* → AsH₂* + CH₄(g)", "r²SCAN+rVV10": -1.17, "HSE06-D3(BJ)": -1.28, "rev-vdW-DF2": -1.15, "RPBE": -1.03}, {"member": "AsH₃(g) + Cl* → AsH₂* + HCl(g)", "note": "Its own record lists a doubt.", "r²SCAN+rVV10": 0.44, "HSE06-D3(BJ)": 0.29, "rev-vdW-DF2": 0.4, "RPBE": 0.51}, {"member": "H₂(g) + CH₃* → H* + CH₄(g)", "r²SCAN+rVV10": -0.37, "HSE06-D3(BJ)": -0.37, "rev-vdW-DF2": -0.33, "RPBE": -0.48}, {"member": "H₂(g) + Cl* → H* + HCl(g)", "r²SCAN+rVV10": 1.25, "HSE06-D3(BJ)": 1.21, "rev-vdW-DF2": 1.22, "RPBE": 1.06}, {"member": "PH₃(g) + CH₃* → PH₂* + CH₄(g)", "r²SCAN+rVV10": -0.93, "HSE06-D3(BJ)": -1.0, "rev-vdW-DF2": -0.9, "RPBE": -0.82}, {"member": "PH₃(g) + Cl* → PH₂* + HCl(g)", "note": "Its own record lists a doubt.", "r²SCAN+rVV10": 0.69, "HSE06-D3(BJ)": 0.58, "rev-vdW-DF2": 0.63, "RPBE": 0.72}], "agreement": {"margin": 0.03, "all methods but RPBE": {"on_each_member's_sign": {"agree": 8, "disagree": 0}, "on_each_pair's_order": {"agree": 28, "disagree": 0}}, "all methods": {"on_each_member's_sign": {"agree": 8, "disagree": 0}, "on_each_pair's_order": {"agree": 24, "disagree": 4}}, "HSE06-D3(BJ) against r²SCAN+rVV10": {"on_each_member's_sign": {"agree": 8, "disagree": 0}, "on_each_pair's_order": {"agree": 28, "disagree": 0}, "mean_difference": -0.11, "mean_absolute_difference_as_percent_of_the_mean_size": 13.6, "mean_absolute_difference_in_changes_between_members_as_percent_of_their_mean_size": 7.7}, "rev-vdW-DF2 against r²SCAN+rVV10": {"on_each_member's_sign": {"agree": 8, "disagree": 0}, "on_each_pair's_order": {"agree": 28, "disagree": 0}, "mean_difference": -0.0025, "mean_absolute_difference_as_percent_of_the_mean_size": 4.6, "mean_absolute_difference_in_changes_between_members_as_percent_of_their_mean_size": 4.4}, "RPBE against r²SCAN+rVV10": {"on_each_member's_sign": {"agree": 8, "disagree": 0}, "on_each_pair's_order": {"agree": 24, "disagree": 4}, "mean_difference": 0.136, "mean_absolute_difference_as_percent_of_the_mean_size": 26.1, "mean_absolute_difference_in_changes_between_members_as_percent_of_their_mean_size": 26.7}}}]}